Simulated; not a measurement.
{"formula": "MgAu2F8", "space_group": "C2/m", "property": "relaxed structure and formation energy", "method": {"name": "r²SCAN+rVV10", "program": "our DFT code", "known_error": "On layered crystals in our tests, it missed measured formation enthalpies by 0.08 eV per atom and volumes by 1.9% on average; but in 131 F-rich crystals, r²SCAN+rVV10, mostly without a U, made every volume smaller than the measured one, by 6% on average. Its competing phases and elements may have used one too. Put on one zero, their energies agreed within 0.13 meV per atom in nine of ten, but about one magnetic run in fifty ended in another state."}, "notes": ["A learned potential took the relaxation's first steps, and DFT finished it. No distortion of lower symmetry was looked for, except any that an order of spins or orbitals brings, so the crystal may be unstable against one.", "The values with spin–orbit coupling rest on a further run, with no atom moved. All the others leave it out. In our tests on six compounds, our DFT code and VASP differed by 0.01 eV per atom on average in the coupling's effect on the formation energy.", "The hull is built from a list of measured and predicted phases of these elements, in the same method. Most of those were relaxed by a learned potential and then loosely by DFT, which in a few left the potential's cell as it was.", "In our tests the cohesive energies of 22 transition metals missed by 0.4 eV per atom on average, and a compound carries its elements' errors in proportion.", "A label such as F1 counts that element's sites, in the structure's order.", "The formation energy is relative to hcp Mg, fcc Au and F₂ molecules.", "In our tests on compounds of Rh, Ir, Pd, Pt or Au with oxygen or a halogen, the gap in r²SCAN+rVV10 was typically 30 to 50% narrower than HSE06's, which may itself be too wide."], "caution": "Some of these results are doubtful; see the notes after them.", "structure": {"cell": {"a": 8.841, "b": 6.432, "c": 5.321, "beta": 102.71}, "sites": [["Mg", "2a", 0, 0, 0], ["Au", "4i", 0.3515, 0, 0.7438], ["F", "4i", 0.1317, 0, 0.7485], ["F", "4i", 0.4323, 0, 0.2565], ["F", "8j", 0.1427, 0.1983, 0.2373]], "relaxed_in": "r²SCAN+rVV10", "before_relaxation": {"source": "a calculated one from the Alexandria database", "space_group": "C2/m", "cell": {"a": 9.164, "b": 6.57, "c": 5.508, "beta": 97.74}, "sites": [["Mg", "2a", 0, 0, 0], ["Au", "4i", 0.3632, 0, 0.7572], ["F", "4i", 0.147, 0, 0.7654], ["F", "4i", 0.4261, 0, 0.2595], ["F", "8j", 0.13, 0.1991, 0.2261]]}}, "values": {"formation_energy_eV_per_atom": -1.91, "energy_above_hull_meV_per_atom": 21, "cohesive_energy_eV_per_atom": 3.41, "band_gap_eV": 2.09, "gap_is_direct": false, "least_direct_gap_eV": 2.16, "density_g_per_cm3": 6.42, "volume_Å3_per_atom": 13.42, "magnetic_order": "none", "formation_energy_with_spin_orbit_eV_per_atom": -1.931, "band_gap_with_spin_orbit_eV": 2.01, "least_direct_gap_with_spin_orbit_eV": 2.05, "dimensions_of_bonding": 2, "is_polar": false, "nearest_neighbours_Å": {"Au–F": 1.91, "Mg–F": 1.96}, "neighbours": {"Mg": "6 F (2 at 1.96 and 4 at 2.03 Å) [MgF₆ octahedron, angles 78 to 102°]", "Au": "5 F (4 at 1.91 to 1.95 and 1 at 2.66 Å) [AuF₄ square; 1 more F at 2.84 Å]", "F1": "1 Au at 1.95 Å and 1 Mg at 1.96 Å", "F2": "2 Au at 1.91 and 2.66 Å (92° apart)", "F3": "1 Au at 1.94 Å and 1 Mg at 2.03 Å"}, "shortest_distances_of_other_pairs_Å": {"Au–Au": 3.34, "Mg–Au": 3.62}, "lowest_mixture_of_other_formulas": [{"formula": "AuF3", "space_group": "P6_122", "share_of_atoms": 0.727, "formation_energy_eV_per_atom": -1.153, "structure_is_from": "the Materials Project"}, {"formula": "MgF2", "space_group": "P4_2/mnm", "share_of_atoms": 0.273, "formation_energy_eV_per_atom": -3.872, "structure_is_from": "the Materials Project"}], "energy_above_that_mixture_meV_per_atom": -16}, "measured": ["Measured on MgAu2F8 (P21/c): volume 14.02 Å³/atom (diffraction)."], "notes_on_the_results": {"notes": ["Through its 6 F, Mg shares corners with 6 Au. Through its 5 F, Au shares an edge with 1 Au, and corners with 3 Mg.", "The strongest bonds, judged by their lengths, form layers, and the shortest contact between those is F–F at 2.60 Å.", "The crystal lies 21 meV per atom above another structure of this formula, a measured one (COD 1510402) in space group P2_1/c. That structure has a formation energy of −1.931 eV per atom and 13.3 Å³ per atom, and is listed with 22 atoms in its primitive cell. On its own mesh of k-points, that structure's gap is 2.5 eV in r²SCAN+rVV10.", "No moments survive from a start with parallel spins.", "The band gap is indirect, from the zone-boundary point k = (0.5, 0.5, −0.5) to the zone-boundary point k = (1, 0, −0.5). The least direct gap lies at the zone-boundary point k = (1, 0, −0.5). Here k is in the reciprocal axes of the conventional cell."]}, "run_times": {"relaxation_and_ground_state": ["The learned potential PET-MAD, first guess at the structure, which DFT may not use (11 atoms): 21 s on 4 vCPUs (AMD EPYC).", "Our DFT code, r²SCAN+rVV10 single point, 2 runs (11 atoms): 10 s (48 k-points) and 12 s (75 k-points, spin-polarised) on 4 vCPUs (AMD EPYC).", "Our DFT code, r²SCAN+rVV10 relaxation, 2 runs (11 atoms): 8 s (288 k-points, 2 steps) and 11 s (75 k-points, 10 steps) on 16 vCPUs (AMD EPYC).", "Our DFT code, r²SCAN+rVV10 single point with band energies (11 atoms, 75 k-points, bands at 115 k-points): 7 s on 16 vCPUs (AMD EPYC).", "Our DFT code, r²SCAN+rVV10 single point with band energies (11 atoms, 75 k-points, bands at 46 k-points): 11 s on 4 vCPUs (AMD EPYC).", "Our DFT code, r²SCAN+rVV10+SOC single point with band energies (11 atoms, 48 k-points, bands at 12 k-points): 8 s on 16 vCPUs (AMD EPYC).", "Together these used 13 vCPU-minutes."]}}